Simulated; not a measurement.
{"formula": "ZnO", "space_group": "F-43m", "property": "orbital make-up of the electronic states", "method": {"name": "r²SCAN, with Löwdin's projections of the states", "program": "our DFT code", "known_error": "In our tests on 61 crystals, our DFT code and VASP agreed within 0.05 eV on a centre and 1 point on a share nine times in ten, but another choice of orbitals often changes a share by 10 to 60% of itself, and typically moves a centre by 0.1 eV, or by 0.3 for an early metal's d and 0.7 for a metal's p."}, "notes": ["Our DFT code projects the states on free atoms' orbitals, made orthogonal by Löwdin's method, and our own script averages over energy, so counts and shares are approximate.", "A shell's centre is the mean energy of the middle 80% of its filled states, over all its element's atoms, and its marks are the means around their 10% and 90% points. Its count includes its share of the bonds, so a formally empty shell has one too.", "What a shell has below the lowest energy that is counted, as in the 2s bands of N, O and F, is left out, so its count can be short.", "In our tests against measurement (in arXiv:1505.05245 and arXiv:2007.11150), r²SCAN put the d states of Zn and Cd 1.6 to 3.2 eV too high.", "Energies are from the valence-band top, and states are counted down to −12 eV, or −17 for Zn 3d. A shell may have gaps between its marks, so its centre is a mean and needn't be a level. Weight in a distant band can pull a mark far out, and the centre too.", "The shares of the highest filled and the lowest empty state are means over any states that are degenerate with them. Those within 0.3 eV can differ, since a flatter band nearby can outweigh that state.", "The remaining notes are on the crystal's structure and ground state.", "A real form can lie above another if it is made at high pressure or temperature. DFT can also misrank two forms, as r²SCAN puts rutile above anatase, and hcp Co above bcc.", "The gap of an oxide of Zn, Cd, In or tetravalent Sn in r²SCAN is often half the real one."], "caution": "Some of these results are doubtful; see the notes after them.", "values": {"filled_shells": {"Zn 3d": {"electrons_per_atom": 9.9, "centre_eV": -4.65, "lower_mark_eV": -5.8, "upper_mark_eV": -2.3}, "O 2p": {"electrons_per_atom": 5.4, "centre_eV": -3.14, "lower_mark_eV": -5.9, "upper_mark_eV": -0.8}}, "shares_within_0.3_eV_of_the_valence_band_top_percent": {"O 2p": 74, "Zn 3d": 24, "the rest": 2}, "shares_within_0.3_eV_of_the_conduction_band_bottom_percent": {"O 2p": 9, "Zn 3d": 1, "the rest": 90}, "shares_of_the_highest_filled_state_percent": {"O 2p": 75, "Zn 3d": 24, "the rest": 1}, "shares_of_the_lowest_empty_state_percent": {"the rest": 100}}, "structure": {"cell": {"a": 4.553}, "sites": [["Zn", "4a", 0, 0, 0], ["O", "4c", 0.25, 0.25, 0.25]], "relaxed_in": "r²SCAN", "starting_structure": "a calculated one from the Materials Project"}, "ground_state": {"method": "r²SCAN", "program": "our DFT code", "energy_above_hull_meV_per_atom": 9, "magnetic_order": "none"}, "notes_on_the_results": {"notes": ["The rest of the states lies in shells that aren't named, such as most elements' outer s, or in no orbital, as between the atoms. At the conduction-band bottom it is so large that the named shells are a poor description. Most metals' empty p shells aren't projected on, so their neighbours' counts and shares take in part of that weight.", "The remaining notes are on the crystal's structure and ground state.", "The crystal lies 9 meV per atom above another structure of this formula, a measured one (COD 2300450) in space group P6_3mc."]}, "run_times": {"this_property": ["Our DFT code, r²SCAN single point with density of states (2 atoms, 10×10×10 k-mesh, 21×21×21 k-mesh for the density of states): 4 s on 4 vCPUs (AMD EPYC)."]}}